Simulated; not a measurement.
{"formula": "Tl3BiPa2O9", "space_group": "P-3m1", "property": "band gap", "method": {"name": "HSE06, without phonons or spin–orbit coupling, but for the values that name the coupling", "program": "dft", "known_error": "In our three tests on gaps that end in an empty f level, HSE06 without spin–orbit coupling lay 0 to 1.1 eV above the measured optical gap."}, "notes": ["The change that spin–orbit coupling makes to the gap is from HSE06 made self-consistent with it.", "The remaining notes are on the crystal's structure and ground state.", "Few compounds of Pa have been made, so a missing competing phase is likelier than usual."], "values": {"band_gap_eV": 2.11, "gap_type": "direct", "valence_top_at": "L", "conduction_bottom_at": "L", "least_direct_gap_eV": 2.11, "band_gap_with_spin_orbit_eV": 2.13, "least_direct_gap_with_spin_orbit_eV": 2.13}, "structure": {"cell": {"a": 6.11, "c": 7.49}, "sites": [["Tl", "1a", 0, 0, 0], ["Tl", "2d", "1/3", "2/3", 0.3361], ["Bi", "1b", 0, 0, 0.5], ["Pa", "2d", "1/3", "2/3", 0.8282], ["O", "3e", 0.5, 0, 0], ["O", "6i", 0.164, 0.836, 0.6637]], "relaxed_in": "r²SCAN", "starting_structure": "a calculated one from the Alexandria database"}, "ground_state": {"method": "r²SCAN", "program": "dft", "energy_above_hull_meV_per_atom": 63, "band_gap_eV": 1.46, "band_gap_with_spin_orbit_eV": 1.47, "magnetic_order": "none"}, "notes_on_the_results": {"notes": ["The conduction bands are as low at K, to within 0.01 eV."]}, "run_times": {"this_property": ["HSE06 single point with band energies, 2 runs (15 atoms): 25 s (18 k-points, bands at 1 k-point) and 3.6 min (100 k-points, bands at 4 k-points) on 16 vCPUs (Intel Xeon).", "HSE06+SOC single point with band energies (15 atoms, 18 k-points, bands at 1 k-point): 2.6 min on 16 vCPUs (Intel Xeon).", "Together these used 1.8 vCPU-hours."]}}